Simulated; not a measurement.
{"formula": "LiNbO3", "space_group": "R-3", "property": "point defect", "of": {"defect": "Ho on Li's site"}, "method": {"name": "HSE06 supercell at one k-point, with the atoms held where r²SCAN left them after a search in PBEsol, and corrected for its size, with the 4f electrons of Ho held in the core, as many as Ho³⁺ has", "program": "VASP 6.6.1, with our DFT code for the band gap and the permittivities, and pydefect 0.10.1 for the correction", "known_error": "This sort of defect wasn't checked systematically, but donors' levels deeper than 0.1 eV were 0.3 eV from measured ones on average, and anion vacancies' 0.5 eV; any level at which the 4f shell of Ho gains or loses an electron is missing, and so is any charge that needs one."}, "notes": ["Charges from +2 to 0 were calculated, in a supercell of 80 atoms whose images lie 10.4 Å apart. There, at one mean-value k-point, away from Γ, VASP relaxed eleven defect structures with PBEsol, and then, with r²SCAN, the best at each charge that the defect held. A relaxation stops, often at its first step in the second functional, once it is predicted to gain under 4 meV more in the first or 8 meV in the second, and that gain is counted. One that runs out of steps may have up to 50 meV left. The size correction (after Kumagai and Oba) uses a static permittivity of 11 to 27 by axis.", "Only the nearest neighbours are listed, so longer bonds may be left out.", "In such a compound of Nb, HSE06's gap may be too wide as well as too narrow, and the levels' depths err with it.", "The remaining notes are on the crystal's structure and ground state.", "A real form can lie above another if it is made at high pressure or temperature. DFT can also misrank two forms, as r²SCAN puts rutile above anatase, and hcp Co above bcc.", "In a wide-gap oxide of Ti, V, Nb, Ta, Mo or W, the gap in r²SCAN is typically 0 to 15% below the measured edge of absorption, by our tests."], "caution": "Some of these results are doubtful; see the notes after them.", "structure": {"cell": {"a": 5.209, "c": 14.218}, "sites": [["Li", "6c", 0, 0, 0.1432], ["Nb", "6c", 0, 0, 0.3562], ["O", "18f", 0.0289, 0.3173, 0.2556]], "relaxed_in": "r²SCAN", "starting_structure": "a measured one from the Crystallography Open Database"}, "values": {"host_band_gap_eV": 5.5, "stable_charges": [2, 0], "further_charges_may_be_stable": true, "transition_levels": [{"charges": "+2/0", "above_valence_band_eV": 4.31, "below_conduction_band_eV": 1.19}]}, "ground_state": {"method": "r²SCAN", "program": "our DFT code", "energy_above_hull_meV_per_atom": 31, "magnetic_order": "none"}, "notes_on_the_results": {"notes": ["VASP then ran HSE06 on four of the defect's structures and on the perfect cell, with the atoms held. Those are the states that were stable in r²SCAN or might become so, and the hybrid hasn't tested any other charge. The valence-band top is the perfect cell's highest level, moved by r²SCAN's step from its k-point to the true top, and the gap of 5.5 eV is HSE06's by our DFT code.", "As the Fermi level rises through the gap, the defect's charge goes from +2 to 0. (+2/0) lies 4.31 eV above the valence-band top and 1.19 eV below the conduction-band bottom. It takes more than one electron at once, but there the charge +1 lies 0.08 eV higher, so near that a negative U isn't shown. No negative state was found to be stable in the gap.", "Counting from the valence-band top, the study from r²SCAN's energies, in the same gap, has (+2/0) at 4.32 eV.", "At a charge of +2, it has 6 O at 2.18 to 2.27 Å, where Li had 6 O at 2.14 to 2.25 Å. At a charge of 0, it has 6 O at 2.14 to 2.33 Å, where Li had 6 O at 2.14 to 2.25 Å.", "The 4f electrons of Ho are held in the core, so any band edge, level or trapping that they would bring is left out. No run was made at a negative charge, since the search stops where PBEsol shows no level of the defect's own for more electrons, so such a state isn't ruled out.", "The remaining notes are on the crystal's structure and ground state.", "The crystal lies 31 meV per atom above another structure of this formula, a measured one (COD 2101175) in space group R3c."]}, "run_times": {"this_property": ["Our DFT code, r²SCAN single point (10 atoms, 98 k-points): 4 s on 4 vCPUs (AMD EPYC).", "Our DFT code, HSE06 single point with band energies (10 atoms, 4×4×4 k-mesh, bands at 3 k-points): 20 s on 16 vCPUs (AMD EPYC).", "Our DFT code, r²SCAN single point with band energies (10 atoms, 196 k-points, bands at 4 k-points): 6 s on 4 vCPUs (AMD EPYC).", "Our DFT code, r²SCAN DFPT Γ-point phonons, permittivity and Born charges with their ground state (10 atoms, 98 k-points, further k-points of its own for the field's response): 13 s on 16 vCPUs (AMD EPYC).", "pydefect, finite-size charge corrections, 19 runs: 2 to 4 s each on 4 vCPUs, summing to 54 s.", "Its runs, timed or not, include those on the perfect crystal, and the semilocal search for the defect's structures."]}}